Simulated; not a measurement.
{"formula": "SrRuAsF", "space_group": "P4/nmm", "property": "Bader charges", "method": {"name": "r²SCAN, with Bader's analysis of the density", "program": "our DFT code", "known_error": "In our tests on over 100 crystals, our DFT code's and VASP's mean charges of an element differed by 0.01 e in the median, and by about 0.3 e at most, in perchlorates, where our DFT code's match a calculation with all the electrons."}, "notes": ["A Bader charge is not an oxidation state: in a salt it's usually smaller, and in an alloy it also counts how the atoms share the space.", "Our own script averages the atoms' charges, and gives any maximum of the density on a bond between two like atoms of a non-metal or metalloid to those atoms.", "Electrons between the atoms, as in an electride, count as an atom's unless the density has a maximum there."], "values": {"mean_charges_e": {"Sr": 1.6, "Ru": -0.22, "As": -0.51, "F": -0.87}, "mean_basin_volumes_Å3": {"Sr": 17.2, "Ru": 18.6, "As": 23.3, "F": 14.3}}, "structure": {"origin_choice": 2, "cell": {"a": 4.126, "c": 8.619}, "sites": [["Sr", "2c", 0.25, 0.25, 0.3402], ["Ru", "2a", 0.75, 0.25, 0], ["As", "2c", 0.25, 0.25, 0.8514], ["F", "2b", 0.75, 0.25, 0.5]], "relaxed_in": "r²SCAN", "starting_structure": "a calculated one from the Alexandria database"}, "ground_state": {"method": "r²SCAN", "program": "our DFT code", "energy_above_hull_meV_per_atom": 0, "magnetic_order": "none"}, "run_times": {"this_property": ["Our DFT code, r²SCAN single point with Bader charges (8 atoms, 576 k-points): 15 s on 4 vCPUs (AMD EPYC)."]}}